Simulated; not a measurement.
{"formula": "Y3Ag", "space_group": "Pnma", "property": "orbital make-up of the electronic states", "method": {"name": "r²SCAN, with Löwdin's projections of the states", "program": "our DFT code", "known_error": "In our tests on 61 crystals, our DFT code and VASP agreed within 0.05 eV on a centre and 1 point on a share nine times in ten, but another choice of orbitals often changes a share by 10 to 60% of itself, and typically moves a centre by 0.1 eV, or by 0.3 for an early metal's d and 0.7 for a metal's p."}, "notes": ["Our DFT code projects the states on free atoms' orbitals, made orthogonal by Löwdin's method, and our own script averages over energy, so counts and shares are approximate.", "A shell's centre is the mean energy of the middle 80% of its filled states, over all its element's atoms, and its marks are the means around their 10% and 90% points. Its count includes its share of the bonds, so a formally empty shell has one too.", "Energies are from the Fermi level, and states are counted down to −12 eV, or −17 for Y 4d. A shell may have gaps between its marks, so its centre is a mean and needn't be a level. Weight in a distant band can pull a mark far out, and the centre too.", "Densities of states are of both spins, and are converged to about 5%, except beside narrow peaks and in dips. Those at the Fermi level are averaged over about 0.1 eV, so beside a steep edge they take in its tail.", "The rest of the states lies in shells that aren't named, such as most elements' outer s, or in no orbital, as between the atoms. Most metals' empty p shells aren't projected on, so their neighbours' counts and shares take in part of that weight.", "The d shell of Y is wide enough to take in part of the neighbours' states, so its weight in the filled states and at the Fermi level can be too high."], "structure": {"cell": {"a": 6.992, "b": 9.898, "c": 6.729}, "sites": [["Y", "4c", 0.0109, 0.25, 0.1169], ["Y", "8d", 0.1997, 0.0547, 0.6994], ["Ag", "4c", 0.4235, 0.25, 0.963]], "relaxed_in": "r²SCAN", "starting_structure": "a calculated one, made by putting other elements into a structure from the Materials Project or the Crystallography Open Database and relaxing it with the learned potential PET-OMat"}, "values": {"filled_shells": {"Y 4d": {"electrons_per_atom": 2.1, "centre_eV": -1.1, "lower_mark_eV": -3.5, "upper_mark_eV": -0.2}, "Ag 4d": {"electrons_per_atom": 9.7, "centre_eV": -5.34, "lower_mark_eV": -5.4, "upper_mark_eV": -5.2}}, "states_at_the_fermi_level_per_eV_per_atom": 0.64, "mean_states_per_eV_per_atom_in_ranges_from_the_fermi_level": {"−1.5 to 0 eV": 0.89, "−0.3 to 0 eV": 1.04, "0 to 0.3 eV": 0.74, "0 to 1.5 eV": 1.27}, "shares_at_the_fermi_level_percent": {"Y 4d": 77, "Ag 4d": 2, "the rest": 22}, "states_at_the_fermi_level_per_eV_per_atom_of_its_element": {"Y 4d": 0.65, "Ag 4d": 0.039}}, "ground_state": {"method": "r²SCAN", "program": "our DFT code", "energy_above_hull_meV_per_atom": 33, "magnetic_order": "none"}, "notes_on_the_results": {"notes": ["Within 1.5 eV of the Fermi level the density of states, per eV and atom and averaged over about 0.1 eV, is highest (2.31) at +0.90 eV. Within 1.5 eV of the Fermi level it is lowest (0.35) at −1.35 eV."]}, "run_times": {"this_property": ["Our DFT code, r²SCAN single point with density of states (16 atoms, 120 k-points, 700-point k-mesh for the density of states): 30 s on 16 vCPUs (AMD EPYC)."]}}